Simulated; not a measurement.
{"film": "amorphous In–Ga–Zn oxide (In:Ga:Zn = 5:1:6)", "defect": "one H in an oxygen vacancy", "method": "Plane-wave PAW DFT in VASP 6.6.1, with the potentials In_d, Ga_d_GW, Zn, O and H, at 450 eV, in a periodic amorphous cell of about 72 metal atoms, made self-consistent at the one k-point (¼, ¼, ¼). Each run begins with a rough one in PBEsol, which in a charged cell gives a BRMIX warning, as it starts from neutral atoms. Every run is a single point at a structure that r²SCAN relaxed in our DFT code, in a cell that a learned potential had quenched. A defect's structure is a minimum from a search about one site. It needn't be the lowest there, nor its charge the stable one. The cell has one defect for about 100 O, and a uniform background cancels any charge. Its O are matched to the perfect film's by the least movement, which also names any vacant site, and a distance from the defect is from the nearest of that site and its H. r²SCAN and LAK are meta-GGAs, and HSE06 is a screened hybrid. A quadrupole coupling, as NMR sees it, is C_Q = eQV_zz/h, where V_zz is the largest principal value in size of the electric field gradient at the nucleus, with the atoms at rest and no spin. η is that tensor's asymmetry, from 0 to 1, and near 1 the sign of C_Q means little. Q is 2.85783 for ²H, −25.58 for ¹⁷O, 772 for ¹¹⁵In, 107 for ⁷¹Ga and 122 for ⁶⁷Zn, in mb (Pyykkö, Mol. Phys. 116, 1328, 2018), the last good to 8%. The cores are frozen, so their polarisation is left out. The atoms described are any H, any hydroxyl's O, the nearest metal to any H on metal and, where electrons are trapped, the nearby metal or pair of metals whose spheres gain most s electrons in r²SCAN. Beside an H, those must also match the metals that hold the electrons in our DFT code. If that leaves no O or no metal, the most changed one is added, which is that within 4 Å whose 1s level the defect moves most, up or down. In, Ga and Zn count as bonded to O within 2.65, 2.35 and 2.5 Å, and to H within 2.45, 2.2 and 2.25, and H to O within 1.3.", "film's_making": "The film is modelled by 7 cubic, periodic and stoichiometric cells of 162 atoms, with no surface and no hydrogen of their own. A learned potential cooled each from a melt, at 10 K/ps from 1,900 to 700 K, at no pressure. 1 more of this film's cells was dropped for beginning to crystallise. r²SCAN relaxed the cells to zero pressure, though a cube keeps a shear stress of about 1 GPa, and aged them: it put a vacancy (neutral, and +2) or a proton at each O, or a hydride beside each metal atom, relaxed, undid that and relaxed again, and kept any form that was over 0.04 eV lower with no O–O or metal–metal bond. A wider search can still find lower ones. A sputtered or ALD film isn't made so, and its structure may differ.", "known_errors": "Against PySCF's r²SCAN with all electrons in 11 small molecules, the gradients at In, Ga and Zn were on average 10 to 12% too small with the usual potentials, and 2 to 4% with semicore ones, which free the next s and p shells. With either they were about 4% too small at O, and 3% too large at H. In four cells of amorphous InGaZnO₄, semicore potentials raised In's by 10%, Ga's by 9% and Zn's by 4%. No value here is corrected for that. In five defects' cells with the usual potentials, a cutoff of 600 eV or four k-points moved an element's in r²SCAN by under 1% on average. No larger cell was tried, and no second code has repeated a film.", "lab_check": "Against seven measured couplings of Zn, Ga and O in crystalline oxides and hydroxides, r²SCAN's median miss was 20%, which misses our bar of 15%, LAK's 20% and HSE06's 18%. r²SCAN's were 20 to 26% too small at three Ga, 43% at the one Zn, and up to 17% too large at three O. With semicore potentials, which we tried afterwards, its median miss was 18%. We found none at In or H, or in a film.", "series": "Quadrupole couplings: single H atoms in oxygen vacancies in amorphous In–Ga–Zn oxide (In:Ga:Zn = 5:1:6)", "cell": {"name": "cell 1, site 137", "atoms_with_no_defect": "In30 Ga6 Zn36 O90", "side_Å": 12.66, "film's_density_g/cm³": 6.14}, "charge": "+1", "hydrogen_is": "H on metal", "metals_about_the_vacant_site_in_the_perfect_film": "InZn3", "atoms_within_4_Å_of_the_defect_or_described_below,_by_their_numbers_in_this_cell,_xyz_in_Å": "the vacant site: -0.31 -0.15 0.22; H 161: 0.00 0.00 0.00; Zn 70: 0.93 0.97 0.95; In 18: -0.76 0.71 -1.62; Zn 67: -2.16 0.16 1.66; Zn 71: 1.32 -1.90 0.50; O 117: -2.56 0.61 -0.38; O 127: 1.62 -0.58 1.95; O 96: -0.87 -1.40 -2.10; O 97: -0.71 0.87 2.72; O 78: 2.55 1.41 -0.27; O 121: 2.19 -1.66 -1.21; O 75: 0.08 2.66 -1.50; O 140: -0.10 -3.28 0.39; O 145: 1.01 0.50 -2.96; O 131: 0.77 2.82 1.50; O 89: -3.08 -1.52 1.56; Zn 58: 1.05 -1.47 -2.86; In 9: -3.66 -1.19 -0.62; In 28: -1.93 -3.28 1.41; In 0: 2.10 2.30 -2.31; In 5: -1.13 -3.50 -1.62; In 19: -1.41 2.88 2.44; O 112: -3.24 1.83 1.94; In 22: 3.81 -0.29 -1.06; Ga 35: 0.37 3.95 0.10", "nuclei": [{"nucleus": "²H of atom 161", "is": "an H on metal", "neighbours_(and_how_many_O_each_metal_has)": "Zn at 1.64 Å (4 O), In at 1.93 Å (5 O); nearest O at 2.60 and 2.65 Å", "C_Q_MHz": {"r²SCAN": 0.053, "LAK": 0.055, "HSE06": 0.054}, "η": {"r²SCAN": 0.53, "LAK": 0.52, "HSE06": 0.55}}, {"nucleus": "¹⁷O of atom 117", "is": "the most changed O within 4 Å", "neighbours_(and_how_many_O_each_metal_has)": "Zn at 2.07 Å (5 O), In at 2.12 Å (5 O), Zn at 2.13 Å (4 O), In at 2.19 Å (5 O)", "from_the_defect_Å": 2.44, "in_the_perfect_film": "Zn at 1.98 Å (5 O), In at 2.08 Å (5 O), In at 2.18 Å (6 O), Zn at 2.38 Å (5 O)", "moved_from_there_Å": 0.34, "in_the_perfect_film_in_r²SCAN": {"C_Q_MHz": 4.42, "η": 0.96}, "C_Q_MHz": {"r²SCAN": -2.98, "LAK": -2.85, "HSE06": -3.13}, "η": {"r²SCAN": 0.44, "LAK": 0.41, "HSE06": 0.46}}, {"nucleus": "⁶⁷Zn of atom 70", "is": "the nearest metal to an H on metal", "neighbours": "O at 1.94, 1.97, 2.07 and 2.42 Å; H at 1.64 Å; nearest metal Zn at 2.93 Å", "from_the_defect_Å": 1.64, "in_the_perfect_film": "O at 1.94, 1.94, 1.98, 2.12 and 2.33 Å; nearest metal Zn at 2.75 Å", "moved_from_there_Å": 0.19, "in_the_perfect_film_in_r²SCAN": {"C_Q_MHz": -20.4, "η": 0.35}, "C_Q_MHz": {"r²SCAN": -17.7, "LAK": -18.0, "HSE06": -18.2}, "η": {"r²SCAN": 0.16, "LAK": 0.15, "HSE06": 0.13}}], "other_atoms_within_4_Å": {"columns": "the atom (and its neighbours), its distance from the defect in Å, C_Q in MHz in the perfect film in r²SCAN, the same here in r²SCAN, LAK and HSE06, and η here in r²SCAN", "rows": ["In 18 (5 O and 1 H, was 6 O) 1.93 87 79 79 82 0.67", "Zn 67 (4 O, was 5 O) 2.36 18.4 26.7 27.2 27.2 0.78", "Zn 71 (4 O) 2.37 11.4 26.6 27.2 27.0 0.21", "O 127 (InZn3) 2.60 4.15 3.89 3.72 4.01 0.53", "O 96 (In3Zn) 2.67 -1.75 -1.29 -1.22 1.45 0.95", "O 97 (InZn3) 2.72 3.57 -3.86 -3.73 3.95 0.99", "O 78 (In2Zn2) 2.93 1.19 1.24 1.25 1.21 0.44", "O 121 (InZn3) 3.00 2.16 2.61 2.51 2.71 0.16", "O 75 (In2GaZn) 3.05 1.84 1.78 1.64 1.87 0.79", "O 140 (In3Zn) 3.15 2.54 2.51 2.43 2.58 0.33", "O 145 (In2Zn2) 3.16 2.18 2.11 1.92 2.25 0.28", "O 131 (InGaZn2) 3.29 -3.66 -3.20 -3.07 -3.32 0.40", "O 89 (In3Zn) 3.36 2.82 2.64 2.57 2.69 0.81", "Zn 58 (4 O) 3.38 12.7 13.1 13.5 13.3 0.64", "In 9 (5 O) 3.61 -113 -85 -86 -93 0.47", "In 28 (5 O) 3.72 120 107 105 112 0.42", "In 0 (6 O) 3.88 -162 -158 -158 -165 0.71", "In 5 (6 O) 3.91 176 168 167 176 0.87", "In 19 (7 O) 3.91 241 209 208 220 0.24", "O 112 (In2Zn2) 3.93 -2.81 -3.08 -2.92 -3.25 0.15", "In 22 (6 O, was 5 O) 3.96 -184 -183 -182 -192 0.49", "Ga 35 (5 O) 3.97 -22.4 -23.2 -23.4 -24.2 0.47"]}, "run_times": ["r²SCAN ground state, with core levels and field gradients, in VASP, 2 runs (162 atoms): 503 to 756 s each on 16 vCPUs (AMD EPYC, Intel Xeon).", "LAK ground state, with core levels and field gradients, in VASP (162 atoms): 948 s on 16 vCPUs (AMD EPYC).", "HSE06 ground state, with core levels and field gradients, in VASP (162 atoms): 3,374 s on 16 vCPUs (AMD EPYC)."]}